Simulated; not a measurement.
{"formula": "C10H10N8O6S", "space_group": "C2/c", "property": "relaxed structure and formation energy", "method": {"name": "r²SCAN+rVV10", "program": "dft", "known_error": "On molecular and organic crystals with hydrogen in our tests, none with a Hubbard U, it put 14 formation energies 0.1 eV per atom below their measured enthalpies, and made volumes 5% too small, on average. Its competing phases and elements may have used any of our builds. Put on one zero, their energies agreed within 0.13 meV per atom in nine of ten, but about one magnetic run in fifty ended in another state."}, "notes": ["The hull is built from a list of measured and predicted phases of these elements, in the same method. Most of those were relaxed by a learned potential and then loosely by DFT, which in a few left the potential's cell as it was.", "The formation energy leaves out zero-point energy, which matters with so much hydrogen, and in our tests those of compounds rich in N–H bonds lay 0.06 to 0.19 eV per atom below their measured enthalpies.", "The cohesive energy is relative to free atoms, and not to free molecules.", "An organic compound can lie far above the hull and still keep, since its bonds change only over high barriers.", "The groups are judged by their atoms' distances, and leave out bonds to metals.", "A label such as C1 counts that element's sites, in the structure's order.", "The formation energy is relative to graphite, H₂ molecules, O₂ molecules, N₂ molecules and orthorhombic S₈.", "Our list of phases has no other structure of this formula, so none was compared.", "In a crystal of molecules, the gap in r²SCAN+rVV10 was typically 35 to 45% narrower than by G₀W₀ in our tests."], "structure": {"cell": {"a": 11.933, "b": 9.962, "c": 11.058, "beta": 102.8}, "sites": [["C", "8f", 0.132, 0.1063, 0.352], ["C", "8f", 0.1347, 0.3213, 0.3051], ["C", "8f", 0.1386, 0.4199, 0.1179], ["C", "8f", 0.1451, 0.192, 0.2565], ["C", "8f", 0.1568, 0.1753, 0.1309], ["H", "8f", 0.1007, 0.1573, 0.5288], ["H", "8f", 0.1221, 0.4683, 0.7699], ["H", "8f", 0.1271, -0.0013, 0.3581], ["H", "8f", 0.1322, 0.5082, 0.0586], ["H", "8f", 0.1402, 0.299, 0.9724], ["O", "8f", 0.0461, 0.1565, 0.6633], ["O", "8f", 0.0928, 0.3294, 0.8214], ["O", "8f", 0.1703, 0.0734, 0.0753], ["N", "8f", 0.1171, 0.1854, 0.4446], ["N", "8f", 0.1179, 0.3186, 0.4195], ["N", "8f", 0.1348, 0.435, 0.235], ["N", "8f", 0.1496, 0.3008, 0.0684], ["S", "4e", 0, 0.7607, 0.25]], "relaxed_in": "r²SCAN+rVV10", "before_relaxation": {"source": "a measured one from the Crystallography Open Database", "space_group": "C2/c", "cell": {"a": 12.337, "b": 10.054, "c": 11.064, "beta": 102.42}, "sites": [["C", "8f", 0.1308, 0.1107, 0.3555], ["C", "8f", 0.133, 0.3224, 0.3081], ["C", "8f", 0.1376, 0.42, 0.1207], ["C", "8f", 0.1437, 0.195, 0.2601], ["C", "8f", 0.1561, 0.1777, 0.1344], ["H", "8f", 0.1033, 0.168, 0.515], ["H", "8f", 0.1219, 0.478, 0.765], ["H", "8f", 0.129, 0.018, 0.3558], ["H", "8f", 0.1326, 0.4935, 0.0703], ["H", "8f", 0.1394, 0.299, 0.988], ["O", "8f", 0.0449, 0.1612, 0.6655], ["O", "8f", 0.0876, 0.3311, 0.8222], ["O", "8f", 0.1703, 0.077, 0.0803], ["N", "8f", 0.116, 0.1882, 0.4473], ["N", "8f", 0.1163, 0.3213, 0.4224], ["N", "8f", 0.1331, 0.436, 0.2373], ["N", "8f", 0.149, 0.302, 0.0716], ["S", "4e", 0, 0.7566, 0.25]]}}, "values": {"formation_energy_eV_per_atom": -0.391, "energy_above_hull_meV_per_atom": 171, "cohesive_energy_eV_per_atom": 4.93, "band_gap_eV": 3.41, "gap_is_direct": true, "least_direct_gap_eV": 3.41, "density_g_per_cm3": 1.92, "volume_Å3_per_atom": 9.16, "magnetic_order": "none", "covalent_groups_of_non_metals_per_formula_unit": {"C5H5N4O": 2, "SO4": 1}, "dimensions_of_bonding": 0, "is_polar": false, "nearest_neighbours_Å": {"H–N": 1.03, "C–H": 1.08, "C–O": 1.22, "C–N": 1.31, "C–C": 1.39, "O–S": 1.46}, "neighbours": {"C1": "1 H at 1.08 Å, 1 N at 1.33 Å and 1 C at 1.39 Å (N–C–C 106°)", "C2": "2 N at 1.32 and 1.37 Å and 1 C at 1.41 Å", "C3": "1 H at 1.09 Å and 2 N at 1.31 and 1.33 Å (N–C–N 122°)", "C4": "3 C (1 at 1.39, 1 at 1.41 and 1 at 1.44 Å)", "C5": "1 O at 1.22 Å, 1 N at 1.42 Å and 1 C at 1.44 Å", "H1": "1 N at 1.03 Å, facing 1 O at 1.75 Å (N–H···O 162°)", "H2 and H5": "1 N at 1.04 to 1.06 Å, facing 1 O at 1.57 to 1.67 Å (N–H···O 162 to 175°)", "H3 and H4": "1 C at 1.08 to 1.09 Å", "O1 and O2": "1 S at 1.46 to 1.51 Å", "O3": "1 C at 1.22 Å", "N1": "1 H at 1.03 Å, 1 C at 1.33 Å and 1 N at 1.36 Å (C–N–N 114°)", "N2": "1 C at 1.32 Å and 1 N at 1.36 Å (C–N–N 103°)", "N3 and N4": "1 H at 1.04 to 1.06 Å and 2 C at 1.31 to 1.42 Å (C–N–C 118 to 126°)", "S": "4 O (2 at 1.46 and 2 at 1.51 Å)"}, "lowest_mixture_of_other_formulas": [{"formula": "(NH4)2SO4", "space_group": "Pna2_1", "share_of_atoms": 0.429, "formation_energy_eV_per_atom": -0.92, "structure_is_from": "the Materials Project"}, {"formula": "C3H3O3N3", "space_group": "C2/c", "share_of_atoms": 0.229, "formation_energy_eV_per_atom": -0.711, "structure_is_from": "the Materials Project"}, {"formula": "C", "share_of_atoms": 0.229}, {"formula": "N2", "space_group": "P4_2/mnm", "share_of_atoms": 0.114, "formation_energy_eV_per_atom": -0.047, "structure_is_from": "the Materials Project"}], "energy_above_that_mixture_meV_per_atom": 171}, "measured": ["Measured at 298 K: a = 12.337 Å, b = 10.054 Å, c = 11.064 Å and β = 102.42° (Ravindra et al., Acta Crystallographica E, 2008; COD 2220174). The relaxed volume is 4.3% smaller. In the measured cell, the relaxed fractional coordinates put every atom but H within 0.07 Å of its measured place, and every H within 0.20 Å. A measured place of H is often rough, above all where it was found with X-rays, which hardly see H and put it too near the atom that it is bonded to."], "notes_on_the_results": {"notes": ["DFT reaches this structure both by itself and after a learned potential has taken the relaxation's first steps. No distortion of lower symmetry was looked for, except any that an order of spins or orbitals brings, so the crystal may be unstable against one.", "The strongest bonds, judged by their lengths, form separate C₅H₅ON₄ and SO₄ groups, and the shortest contact between those is H–O at 1.57 Å. Between atoms other than H it is O–N at 2.62 Å.", "No moments survive from a start with parallel spins.", "The band gap is direct, at Γ. The valence bands are as high at the zone-boundary point k = (0.5, 0.5, −0.5), to within 0.01 eV. Here k is in the reciprocal axes of the conventional cell."]}, "run_times": {"relaxation_and_ground_state": ["The learned potential PET-MAD, first guess at the structure, which DFT may not use (70 atoms): 35 s on 4 vCPUs (AMD EPYC).", "r²SCAN+rVV10 single point, 2 runs (70 atoms, 16 k-points, spin-polarised): 15 to 21 s each on 16 vCPUs (Intel Xeon).", "r²SCAN+rVV10 relaxation, 4 runs (70 atoms): from 30 s (12 k-points, 6 steps) to 68 s (12 k-points, 11 steps) on 16 vCPUs (Intel Xeon), summing to 3.3 min.", "r²SCAN+rVV10 single point with band energies, 2 runs (70 atoms, 16 k-points): 28 s (bands at 39 k-points) and 31 s (bands at 55 k-points) on 16 vCPUs (Intel Xeon).", "Together these used 81 vCPU-minutes."]}}